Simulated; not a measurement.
{"film": "RuSi", "face": "CsCl-type RuSi(110)", "precursor": "Ru(CO)5", "co_reactants": ["SiH3N(CH3)2"], "about": "A calculated cycle of thermal atomic layer deposition (ALD), in growth on one face of the film itself, so it says nothing of nucleation on another material. Its values are calculated, and use a measurement only where they say so. The precursor and the process may never have been tried, and volatility wasn't calculated. * marks an adsorbed species, (g) a gas and (s) a solid. Formulas show which atoms are joined, and no multiple bonds.", "caveat": "In rev-vdW-DF2's tests of this slab with Cl, CO and an adatom, a finer k-mesh than the energies' moved an energy of adsorption by up to 0.03 eV (1.5%), a wider cell (where the site was the same) by 0.02 eV (1.1%), and more held layers by 0.04 eV (2.2%), where the percentages are of those energies' mean size. The film is taken to be this form of the crystal, though it may grow in another, or be amorphous.", "series": ["Thermal ALD on CsCl-type RuSi(110) with SiH3N(CH3)2, in which the metal's precursor changes", "Thermal ALD on CsCl-type RuSi(110) from Ru(CO)5, in which the co-reactant changes", "Thermal ALD from Ru(CO)5 and SiH3N(CH3)2, in which the film or its face changes"], "conditions": "Ru(CO)5 at 10 Pa for 2 s, then SiH3N(CH3)2 at 100 Pa for 10 s, each followed by 5 s in vacuum.", "method": {"slab": "The slab was cut from the crystal at rev-vdW-DF2's lattice (a = 2.931 Å), and is 6.3 Å thick, with its lowest 50% of atoms held and Ru and Si outermost. In rev-vdW-DF2 it had the lowest surface energy of 8 endings of 5 low-index faces that aren't polar, each in its smallest cell, at chemical potentials midway between those of the film's equilibria with its two neighbouring solids.", "dft": "Plane-wave PAW DFT in our DFT code. Each adsorbed fragment and each step was calculated alone on a slab about 11 to 14 Å wide. Learned potentials proposed poses and paths, and rev-vdW-DF2 gave the structures and the adsorbates' harmonic vibrations. r²SCAN+rVV10, optB88-vdW and RPBE are single points on those. optB88-vdW is close kin to rev-vdW-DF2, so their agreement shows little. RPBE has no dispersion, and can leave a molecule unbound on those structures, which acts as a false barrier to its landing, so its kinetics means little for bulky precursors.", "network": "The steps were listed by rule: the loss of each ligand, the scissions of small fragments, chosen transfers of H and of ligands, and the ways to volatile products. A step outside that list may be faster. A metal complex or silane that any of our cycles doses is taken only in the pose in which it lands, even where a step makes it on the face. Some have a form that is lower by 0.2 to about 2 eV, so such a step can be far too slow. A larger ligand breaks down only by the one or two routes that a rough search with the learned potential PET-MAD found easiest, and takes H in one order. That choice matters: for one Ru precursor, adding other cycles' carbon fragments cut the growth 7 to 600 times, and the precursor's own deposition thousands of times.", "rates": "Harmonic transition-state theory, on the adsorbates' own modes less a saddle's lowest, with those under 50 cm⁻¹ raised to that, and ideal gases with their full entropy. There's no tunnelling, and equivalent paths count once. Diffusion and a molecule's landing in its adsorbed state are assumed to have no barrier. An atom joins or leaves a solid, with no barrier, as a bare adatom. On a flat face a lone one usually lies well above the solid, so the last ligand may leave more easily at a real step or island. A metal atom can also do so with one of the face's O, as at a kink, and in a further run with one halogen. Either can give etching, which may or may not be real. Where DFT's layers of a compound film's own elements, or of Al or Zn, gather into islands, atoms also pass straight between those and the solids, which can speed etching as well as growth, though a step's values are a lone adatom's. Other atoms first have to leave theirs.", "simulation": "Our own mean-field rate equations, with 15 sites a nm² and nothing fitted to measurements, ran from the clean face for up to 100 cycles. Residues can go on building up for thousands, so even a growth that isn't marked as still changing may later fall, or stop. By-products never return, one with a metal, Si or B but no C or H leaves no faster than its vapour pressure in that functional allows (where it isn't also a reactant, and the calculated solids and 100 Pa of O2 can make it up; RPBE's is often many powers of ten above the others', and can give false etching), and the face keeps its structure. In a cycle, residues stay on top and block the face, and a solid that their chemical potentials favour is only noted. The precursor was also run by itself, on the steps that all its cycles on this face share, and once more with its metal's carbides, nitrides, oxides and phosphides free to grow and one atomic layer of the film within reach. Any carbon of its own can also become graphite, with no barrier, in a third such run, and in no other. In those three its own O, and its N except on a nitride, are crowded as its other fragments are. No other solid has a surface of its own, so the model can miss the growth of an oxide that ends a real window. The cycles ended sooner only where they repeated exactly, or were very slow to integrate. Any others are marked as still changing if their deposit varied by over 5% plus 0.005 atoms a nm² in the last 30, unless they swing. A swing's mean can depend on the time steps. The metal and each calculated compound of the film's two elements can grow, with no barrier to nucleation or to mixing, though a bare metal atom reaches a compound only through its pure solid, and one atomic layer of the earlier film can react in each cycle, or in the whole of a reactant's run by itself. Many windows rest on that depth. Si or B that nothing takes up stays adsorbed, so its dose limits itself by assumption. Bare foreign adatoms that are under 1e-20 a site name no solid, unless the face also holds islands of them, or bare carbon chains.", "crowding": "A fragment's binding weakens as in DFT's layers of it, or of one with the same two or more atoms other than H, and steeply beyond the densest, which a small cell can make too sharp for a large ligand. Any other, and NH3, is raised by the layer's spreading pressure times its van der Waals footprint, and if it's volatile by at most its binding. Any attraction in DFT's layers is left out, unless single atoms gather into islands. A gas with a calculated vapour pressure counts as volatile above 1e-4 Pa, a sharp switch that can itself start or stop the growth. Only this cycle's own layers lend their curves, so another cycle on this face may crowd the same fragment differently. A molecule that may lie on top of the layer takes almost no room, so one that evaporates slowly can pile up past a layer. A metal complex's saddle is raised as its reactants are, and any other by the mean of its two sides. There are no hydrogen bonds between unlike species, so NH3 and H2O are hindered too much. In 5678 of our rev-vdW-DF2 calculations of a fragment or a saddle in a layer of another, made after this rule was chosen, the mean rise was 0.52 eV, and 0.80 eV by this rule, whose mean error was 0.50 eV (77% of the rises' mean size). 40% of those layers were of O, CO, Cl or F, and 75% on pure metals. A full layer can jam, since a step's products need their whole size in it, which can give a false lack of growth. Growth can be very sensitive to those sizes: making one residue 7% smaller cut one cycle's a hundredfold, and giving fragments that differ only in H their own sizes, in place of one, moved some onsets by over 200 K, in several functionals alike. The model also assumes that H crowds only H, that bare metal atoms crowd only each other, that a co-reactant's own O, N, halogen, Si, B, Al or Zn species crowd only each other (but for O beside a halide or oxide precursor), and that all the rest crowd each other. In DFT's layers those groups do crowd each other. The assumption stands in for a real layer's defects and for reactions on top of it, so the groups' amounts can add up to more than a real face holds. One further run has a single group. Where a layer was calculated in two cells, and its lone fragment binds more strongly in the wider one than in the narrower, that gain is left out, as is any smaller repulsion."}, "checks_against_measurements": ["This model missed our pass mark against published processes (70% of each outcome right, and temperatures within 50 K, better than guessing their median and 75% in order). So did an earlier version, whose cases guided its changes. It ran at its own doses, on flat faces, and is fitted to no case, but wasn't built blind to any. Growth counted, self-limited or not, at any temperature that the paper tried, unless one foreign solid stayed favoured. The figures are rev-vdW-DF2's. Its new cases are too few for a pass. Of 6 processes that grew the metal, it grew it in 3, but all of those are just old cases with one more dose. In 6 that grew an oxide or a nitride, it grew no metal, but nothing else either. For 7 precursors, its temperatures of decomposition were a mean 219 K from the published ones (42% of the absolute temperature; +162 K with its sign), or 120 K (23%; +40 K) if their carbon can become graphite, against 85 K for guessing their median. Many of the published ones are only upper bounds, and one is disputed. On the old cases, which are no test of the changes, it grew the metal in 19 of the 24 that did (RPBE in 4, and rev-vdW-DF2 in 2 if every adsorbate crowds every other), and wrongly in 3 of the 11 that didn't. It was off by 78 K (16%; +58 K) in 18 lowest reported temperatures of growth, against 47 K for guessing, and by 267 K (50%; +255 K) in 8 of decomposition, or 126 K (24%; +37 K) with graphite, against 86 K. Temperatures outside 50 to 650 °C count as those ends, and without graphite 9 of the 15 precursors didn't decompose below 650 °C. Most of the processes that grew the metal burn the ligands of Ru, Rh or Ir, and none confirms the model's growth from a chloride, or of a silicide or an aluminide.", "Against the tabulated enthalpies of 26 whole reactions of 12 precursors (halides, carbonyls and RuO₄), for each molecule of precursor, the mean absolute error was 1.57 eV (47% of the mean size) in rev-vdW-DF2, 1.59 (47%) in r²SCAN+rVV10, 1.94 (57%) in optB88-vdW and 1.76 (52%) in RPBE. Every one was too far uphill in every method, so the methods' spread doesn't show this error. VASP repeated three of them in all but RPBE, and was a further 0.05 to 0.36 eV uphill (2% to 13% of the error). In rev-vdW-DF2, 93 differences between them of over 0.3 eV (5.1 on average) were 15% off, and 95% had the right sign. So rev-vdW-DF2 missed our pass mark (0.5 eV and 15%). For 3 that burn two precursors' ligands, the mean absolute error was 5.53 eV (8.9% of the mean size) in rev-vdW-DF2, 4.46 (7.1%) in r²SCAN+rVV10, 5.67 (9.1%) in optB88-vdW and 4.88 (7.8%) in RPBE. So rev-vdW-DF2 missed our pass mark (the same).", "Against 15 barriers of small molecules on Ru, Rh, Ir and NiAl, derived from measurements (three are those of functionals that match molecular beams, one of them RPBE), the mean absolute error was 0.41 eV (46% of the mean size) in rev-vdW-DF2, 0.50 (55%) in r²SCAN+rVV10, 0.35 (39%) in optB88-vdW and 0.16 (18%) in RPBE. On average rev-vdW-DF2 put the 7 from the gas 0.56 eV (77%) too low, the 5 splittings on the surface 0.29 eV (31%) too low and the 3 recombinations 0.28 eV (22%) too high. In rev-vdW-DF2, 29 differences between them of over 0.2 eV (0.87 on average) were 58% off, and 86% had the right sign. So rev-vdW-DF2 missed our pass mark (0.2 eV and 25%, with differences under 50% off and 85% right in sign). RPBE met it. Trends between faces are barely tested. No measured case had a halogen, a precursor or a large ligand, or was on Mo or a silicide.", "Against 9 binding energies of H, O and small molecules on Ru, Rh and Ir, derived from measurements, the mean absolute error was 0.33 eV (29% of the mean size) in rev-vdW-DF2, 0.49 (43%) in r²SCAN+rVV10, 0.33 (29%) in optB88-vdW and 0.29 (25%) in RPBE. In rev-vdW-DF2, all of them were too strong. RPBE's error is mostly that of NH₃ and two alkanes, which it binds too weakly or not at all. In rev-vdW-DF2, 7 differences between them of over 0.2 eV (0.61 on average) were 25% off, and 100% had the right sign. So rev-vdW-DF2 missed our pass mark (0.2 eV and 25%, with differences under 50% off and 85% right in sign). Trends between faces are barely tested. No measured case had a halogen, a precursor or a large ligand, or was on Mo or a compound."], "this_network": {"fragments": 71, "steps": {"with a saddle": 111, "with no saddle on their lowest proposed path": 2, "with an estimated top": 1}, "layers": 20}, "how_steps_are_given": "Each functional's list is the reaction energy and the barrier (electronic, in eV), and log10 of the rate constant per second at 200, 300 and 400 °C. All are for the bare face, and count from reactants that lie apart, so crowding changes them. A rate is the constant times each reactant's coverage, and a landing's is for one site at its dose's pressure. The bonds and the prefactor are rev-vdW-DF2's, and the prefactor goes with the electronic barrier at 300 °C. The lists of fastest steps rank only scissions, chosen transfers and desorption, and not additions or most other reverse steps, which may be faster.", "cycle": {"simulation": "rev-vdW-DF2's at 150 °C", "outcome": "unlimited growth, off the film's composition, with solid C favoured", "its last cycle's balance for each Ru atom, to two figures, without traces but with side reactions, which an endless supply of gas can make huge": "Ru(CO)5(g) + 1.5 SiH3N(CH3)2(g) → 0.5 Ru2Si3(s) + 1.5 CH3NCH2(g) + 5 CO(g) + 3 H2(g)", "route": "One closed route along that cycle's net flows, for one unit of Ru2Si3. Others run beside it, so its net reaction needn't be the balance.", "net": {"reaction": "2 Ru(CO)5(g) + 3 SiH3N(CH3)2(g) → Ru2Si3(s) + 3 CH3NCH2(g) + 10 CO(g) + 6 H2(g)", "electronic energy, and free energy at 200, 300 and 400 °C with each gas at 1 bar, in eV": {"rev-vdW-DF2": [7.69, -2.23, -4.04, -5.84], "r²SCAN+rVV10": [8.49, -1.43, -3.24, -5.05], "optB88-vdW": [7.95, -1.96, -3.77, -5.58], "RPBE": [6.93, -2.98, -4.79, -6.6]}, "agreement": "The functionals agree on the sign at 300 °C, where they differ by up to 1.55 eV, or 39% of its mean size.", "by_other_methods": {"about": "Enthalpy at 298 K, partly from measurement. The gases and the solid's free atoms are in each method, in Gaussians, with rev-vdW-DF2's vibrations. The atoms condense by their elements' measured enthalpies of sublimation (CRC Handbook, 2000), and a compound forms from its elements in rev-vdW-DF2. It has no spin–orbit coupling, whose lowering of a heavy atom would put deposition further downhill. No rate or simulation uses it. Against the tabulated enthalpies of 12 reductions of gaseous halides and oxides by H₂, the mean absolute error was 0.46 eV (20% of the mean size) in ωB97M-V, 0.55 (23%) in ωB97M(2) and 0.35 (15%) in CCSD(T). So ωB97M-V missed our pass mark (0.5 eV and 15%). On the 26 reactions by which the slabs' methods were checked, the mean absolute error was 0.72 eV (21% of the mean size) in ωB97M-V, 0.85 (25%) in ωB97M(2) and 0.32 (9.4%) in CCSD(T). On the 3 that burn ligands, the mean absolute error was 1.68 eV (2.7% of the mean size) in ωB97M-V, 1.68 (2.7%) in ωB97M(2) and 0.32 (2.1%) in CCSD(T) (on the 1 that gave a value). No scored case had Rh or Ir.", "enthalpy_at_25_°C_eV": {"CCSD(T)": 3.9, "ωB97M-V": 3.63, "ωB97M(2)": 5.3}}}, "doses": [{"dose": "Ru(CO)5", "sum": "2 Ru(CO)5(g) + 3 Si* → Ru2Si3(s) + 10 CO(g)", "steps": [{"step": "Ru(CO)5(g) → Ru(CO)5*", "times": "2", "rev-vdW-DF2": [-2.03, 0.0, 3.7, 3.7, 3.6], "r²SCAN+rVV10": [-2.21, 0.0, 3.7, 3.7, 3.6], "optB88-vdW": [-2.01, 0.0, 3.7, 3.7, 3.6], "RPBE": [-0.44, 0.0, 2.6, 2.0, 1.6]}, {"step": "Ru(CO)5* → Ru(CO)3* + 2 CO*, with no saddle by assumption", "times": "2", "note": "Many starts of Ru(CO)5* fell apart as they relaxed on the learned potential PET-MAD, so the simulation lets it split and rejoin with no saddle, beside any path that has one. DFT didn't test that.", "reaction_energy_eV": {"rev-vdW-DF2": -2.04, "r²SCAN+rVV10": -2.18, "optB88-vdW": -1.95, "RPBE": -2.06}}, {"step": "Ru(CO)3* → Ru(CO)2* + CO*", "times": "2", "rev-vdW-DF2": [-0.2, 0.63, 5.8, 7.0, 7.9], "r²SCAN+rVV10": [-0.27, 0.64, 5.7, 6.9, 7.8], "optB88-vdW": [-0.19, 0.58, 6.4, 7.5, 8.3], "RPBE": [-0.26, 0.46, 7.6, 8.5, 9.2], "bonds_at_the_saddle": "Ru–C 2.52 Å", "log10_prefactor": 12.6}, {"step": "Ru(CO)2* → Ru(CO)* + CO*", "times": "2", "rev-vdW-DF2": [0.44, 0.69, 5.6, 6.9, 7.8], "r²SCAN+rVV10": [0.44, 0.71, 5.4, 6.7, 7.6], "optB88-vdW": [0.41, 0.7, 5.5, 6.8, 7.7], "RPBE": [0.29, 0.77, 4.8, 6.2, 7.2], "bonds_at_the_saddle": "Ru–C 2.29 Å", "log10_prefactor": 13.0}, {"step": "Ru(CO)* → Ru* + CO*", "times": "2", "rev-vdW-DF2": [0.25, 0.47, 7.4, 8.2, 8.8], "r²SCAN+rVV10": [0.13, 0.52, 6.9, 7.8, 8.5], "optB88-vdW": [0.26, 0.52, 6.9, 7.8, 8.5], "RPBE": [0.28, 0.7, 5.0, 6.3, 7.1], "bonds_at_the_saddle": "Ru–C 2.37 Å", "log10_prefactor": 12.4}, {"step": "CO* → CO(g)", "times": "10", "rev-vdW-DF2": [1.77, 1.77, -2.3, 0.8, 3.0], "r²SCAN+rVV10": [1.87, 1.87, -3.4, -0.1, 2.2], "optB88-vdW": [1.72, 1.72, -1.7, 1.3, 3.4], "RPBE": [1.4, 1.4, 1.7, 4.1, 5.7], "log10_prefactor": 16.4}, {"step": "Ru* → Ru(s)", "times": "2", "reaction_energy_eV": {"rev-vdW-DF2": -1.86, "r²SCAN+rVV10": -1.65, "optB88-vdW": -1.77, "RPBE": -1.63}}, {"step": "2/3 Ru(s) + Si* → 1/3 Ru2Si3(s)", "times": "3", "reaction_energy_eV": {"rev-vdW-DF2": -1.12, "r²SCAN+rVV10": -1.31, "optB88-vdW": -1.09, "RPBE": -1.26}}]}, {"dose": "SiH3N(CH3)2", "sum": "3 SiH3N(CH3)2(g) → 3 CH3NCH2(g) + 6 H2(g) + 3 Si*", "steps": [{"step": "SiH3N(CH3)2(g) → SiH3N(CH3)2*", "times": "3", "rev-vdW-DF2": [-2.11, 0.0, 5.0, 4.9, 4.9], "r²SCAN+rVV10": [-2.32, 0.0, 5.0, 4.9, 4.9], "optB88-vdW": [-1.94, 0.0, 5.0, 4.9, 4.9], "RPBE": [-0.89, 0.0, 5.0, 4.9, 4.9]}, {"step": "SiH3N(CH3)2* → SiH2N(CH3)2* + H*, with no saddle by assumption", "times": "3", "note": "Many starts of SiH3N(CH3)2* fell apart as they relaxed on the learned potential PET-MAD, so the simulation lets it split and rejoin with no saddle, beside any path that has one. DFT didn't test that.", "reaction_energy_eV": {"rev-vdW-DF2": -0.07, "r²SCAN+rVV10": -0.03, "optB88-vdW": -0.1, "RPBE": -0.06}}, {"step": "SiH2N(CH3)2* → SiHN(CH3)2* + H*", "times": "3", "rev-vdW-DF2": [0.17, 0.48, 9.1, 9.9, 10.5], "r²SCAN+rVV10": [0.23, 0.59, 8.0, 9.0, 9.7], "optB88-vdW": [0.16, 0.49, 9.0, 9.9, 10.5], "RPBE": [0.18, 0.51, 8.8, 9.7, 10.3], "bonds_at_the_saddle": "Si–H 3.47 Å", "log10_prefactor": 14.2}, {"step": "SiHN(CH3)2* → SiN(CH3)2* + H*", "times": "3", "rev-vdW-DF2": [0.06, 0.4, 11.3, 11.9, 12.4], "r²SCAN+rVV10": [-0.03, 0.36, 11.7, 12.3, 12.7], "optB88-vdW": [0.17, 0.53, 9.9, 10.8, 11.4], "RPBE": [-0.24, 0.12, 13.0, 13.1, 13.1], "bonds_at_the_saddle": "Si–H 3.39 Å", "log10_prefactor": 15.4}, {"step": "SiN(CH3)2* → N(CH3)2* + Si*", "times": "3", "rev-vdW-DF2": [1.07, 1.23, -0.7, 1.5, 3.1], "r²SCAN+rVV10": [1.25, 1.48, -3.3, -0.6, 1.3], "optB88-vdW": [1.01, 1.1, 0.7, 2.7, 4.1], "RPBE": [1.55, 1.55, -4.1, -1.2, 0.8], "bonds_at_the_saddle": "N–Si 2.65 Å", "log10_prefactor": 12.4}, {"step": "N(CH3)2* → CH3NCH2* + H*", "times": "3", "rev-vdW-DF2": [0.12, 0.7, 6.3, 7.4, 8.2], "r²SCAN+rVV10": [0.13, 0.69, 6.5, 7.6, 8.3], "optB88-vdW": [0.24, 0.87, 4.6, 6.0, 7.0], "RPBE": [0.3, 0.89, 4.4, 5.8, 6.9], "bonds_at_the_saddle": "C–H 1.55 Å", "log10_prefactor": 13.6}, {"step": "CH3NCH2* → CH3NCH2(g)", "times": "3", "rev-vdW-DF2": [1.27, 1.27, 5.5, 7.7, 9.2], "r²SCAN+rVV10": [1.37, 1.37, 4.4, 6.8, 8.4], "optB88-vdW": [1.24, 1.24, 5.9, 8.0, 9.4], "RPBE": [0.24, 0.24, 13.0, 13.1, 13.1], "log10_prefactor": 18.8}, {"step": "2 H* → H2*", "times": "6", "rev-vdW-DF2": [0.1, 0.2, 10.9, 11.2, 11.5], "r²SCAN+rVV10": [0.07, 0.17, 11.2, 11.5, 11.7], "optB88-vdW": [0.12, 0.24, 10.4, 10.8, 11.2], "RPBE": [0.05, 0.16, 11.3, 11.6, 11.8], "bonds_at_the_saddle": "H–H 1.32 Å", "log10_prefactor": 12.9}, {"step": "H2* → H2(g)", "times": "6", "rev-vdW-DF2": [0.35, 0.35, 11.5, 12.1, 12.4], "r²SCAN+rVV10": [0.48, 0.48, 10.1, 10.9, 11.4], "optB88-vdW": [0.26, 0.26, 12.5, 12.8, 13.1], "RPBE": [0.13, 0.13, 13.0, 13.1, 13.1], "log10_prefactor": 15.1}]}]}, "competing_reactions": {"fastest_steps_of_each_reactant_and_ligand": {"Ru(CO)5*": [{"step": "Ru(CO)5* → Ru(CO)3* + 2 CO*, with no saddle by assumption", "values": "as above"}, {"step": "Ru(CO)5* → Ru(CO)4* + CO*", "note": "In DFT further bonds parted beyond its top.", "rev-vdW-DF2": [-1.64, 0.22, 10.0, 10.4, 10.7], "r²SCAN+rVV10": [-1.78, 0.21, 10.1, 10.5, 10.8], "optB88-vdW": [-1.57, 0.24, 9.8, 10.3, 10.6], "RPBE": [-1.65, 0.26, 9.6, 10.1, 10.4], "bonds_at_the_saddle": "Ru–C 2.48 Å", "log10_prefactor": 12.3}, {"step": "Ru(CO)5* → Ru(CO)5(g)", "rev-vdW-DF2": [2.03, 2.03, -2.9, 0.8, 3.3], "r²SCAN+rVV10": [2.21, 2.21, -4.7, -0.8, 2.0], "optB88-vdW": [2.01, 2.01, -2.7, 0.9, 3.4], "RPBE": [0.44, 0.44, 13.0, 13.1, 13.1], "log10_prefactor": 18.6}], "SiH3N(CH3)2*": [{"step": "SiH3N(CH3)2* → SiH2N(CH3)2* + H*, with no saddle by assumption", "values": "as above"}, {"step": "SiH3N(CH3)2* → SiH2N(CH3)2* + H*", "rev-vdW-DF2": [-0.07, 0.13, 12.0, 12.2, 12.3], "r²SCAN+rVV10": [-0.03, 0.17, 11.6, 11.9, 12.1], "optB88-vdW": [-0.1, 0.11, 12.3, 12.4, 12.5], "RPBE": [-0.06, 0.16, 11.8, 12.0, 12.1], "bonds_at_the_saddle": "Si–H 2.74 Å", "log10_prefactor": 13.4}, {"step": "SiH3N(CH3)2* → N(CH3)2* + SiH3*", "rev-vdW-DF2": [0.64, 1.11, 2.0, 4.0, 5.4], "r²SCAN+rVV10": [0.72, 1.15, 1.6, 3.6, 5.1], "optB88-vdW": [0.55, 1.02, 2.9, 4.8, 6.0], "RPBE": [0.62, 1.11, 2.0, 4.0, 5.4], "bonds_at_the_saddle": "N–Si 3.60 Å", "log10_prefactor": 13.7}, {"step": "SiH3N(CH3)2* → SiH3N(CH3)2(g)", "rev-vdW-DF2": [2.11, 2.11, -3.1, 0.7, 3.4], "r²SCAN+rVV10": [2.32, 2.32, -5.4, -1.2, 1.8], "optB88-vdW": [1.94, 1.94, -1.3, 2.2, 4.6], "RPBE": [0.89, 0.89, 10.0, 11.5, 12.5], "log10_prefactor": 19.3}], "CO*": [{"step": "CO* → CO(g)", "values": "as above"}, {"step": "CO* → C* + O*", "rev-vdW-DF2": [0.97, 2.82, -17.4, -12.3, -8.6], "r²SCAN+rVV10": [0.8, 2.87, -17.9, -12.6, -9.0], "optB88-vdW": [0.95, 2.78, -16.9, -11.9, -8.3], "RPBE": [1.68, 3.33, -22.9, -16.8, -12.5], "bonds_at_the_saddle": "C–O 1.84 Å", "log10_prefactor": 12.5}]}, "the_precursor_alone": {"about": "One dose and purge of the precursor on the clean face at 400 °C, in rev-vdW-DF2's simulation.", "gases_given_off_less_taken_up_per_nm2": {"CO(g)": 650000, "Ru(CO)5(g)": -130000}, "left_on_each_nm2": {}, "one_of_its_routes": "Ru(CO)5(g) → Ru(s) + 5 CO(g)", "steps": [{"step": "Ru(CO)5(g) → Ru(CO)5*", "values": "as above"}, {"step": "Ru(CO)5* → Ru(CO)3* + 2 CO*, with no saddle by assumption", "values": "as above"}, {"step": "Ru(CO)3* → Ru(CO)2* + CO*", "values": "as above"}, {"step": "Ru(CO)2* → Ru(CO)* + CO*", "values": "as above"}, {"step": "Ru(CO)* → Ru* + CO*", "values": "as above"}, {"step": "CO* → CO(g)", "times": "5", "values": "as above"}, {"step": "Ru* → Ru(s)", "values": "as above"}]}, "by_thermodynamics": {"about": "Each reactant's most favourable overall reaction by itself or with the film, whatever its rate, among the calculated solids and this network's gases, by rev-vdW-DF2's free energy at 300 °C.", "Ru(CO)5": {"reaction": "5/2 RuSi(s) + Ru(CO)5(g) → 5/2 SiO2(s) + 7/2 Ru(s) + 5 C(s)", "electronic energy, and free energy at 200, 300 and 400 °C with each gas at 1 bar, in eV": {"rev-vdW-DF2": [-12.07, -10.03, -9.64, -9.24], "r²SCAN+rVV10": [-13.09, -11.05, -10.66, -10.26], "optB88-vdW": [-12.93, -10.88, -10.49, -10.1], "RPBE": [-8.75, -6.7, -6.31, -5.91]}, "agreement": "The functionals agree on the sign at 300 °C, where they differ by up to 4.35 eV, or 47% of its mean size."}, "SiH3N(CH3)2": {"reaction": "1/2 RuSi(s) + SiH3N(CH3)2(g) → 1/4 Ru2Si3(s) + 1/4 Si3N4(s) + 1/2 H2(g) + 2 CH4(g)", "electronic energy, and free energy at 200, 300 and 400 °C with each gas at 1 bar, in eV": {"rev-vdW-DF2": [-3.24, -3.9, -4.04, -4.17], "r²SCAN+rVV10": [-3.5, -4.17, -4.3, -4.44], "optB88-vdW": [-3.28, -3.95, -4.08, -4.22], "RPBE": [-3.0, -3.67, -3.81, -3.94]}, "agreement": "The functionals agree on the sign at 300 °C, where they differ by up to 0.49 eV, or 12% of its mean size."}}, "decomposition_in_the_gas": {"method": "Single points in Gaussian bases in our DFT code, on PBE0-D3(BJ) structures, for the single steps that a search with the learned potential OrbMol-v2 found likeliest. Saddles have transition-state theory's rates, and bonds that break without one a ceiling, from rejoining at every collision. The rates are for 10 Pa of the vapour in 100 Pa of N2, and are forward ones alone, so less is lost where the products rejoin. Surfaces, chains and routes of several steps aren't counted, and can be far faster. Against 5 measured rates of silanes' and aluminium alkyls' eliminations at high pressure, the rates were off by a mean factor of 18.1 in ωB97M-V, 19.8 in PBE0-D3(BJ) and 86.0 in r²SCAN-D4. As free-energy barriers, in ωB97M-V, 8 differences between them of over 0.2 eV (0.68 on average) were 29% off, and 100% had the right sign. So ωB97M-V missed our pass mark (tenfold, with differences under 50% off and 85% right in sign). No transition metal's rate was checked, nor the slowing at low pressure. These rates aren't in the simulation.", "Ru(CO)5": {"fastest_at_400_°C": "Ru(CO)5 → Ru(CO)4 + CO", "log10 of a ceiling on the calculated channels' forward rate per second at 200, 300 and 400 °C": {"ωB97M-V": [3.6, 5.0, 5.8], "PBE0-D3(BJ)": [2.6, 4.4, 5.4], "r²SCAN-D4": [2.2, 4.2, 5.2], "ωB97M(2)": [2.8, 4.5, 5.4], "CCSD(T)": [3.7, 5.1, 5.8]}}, "SiH3N(CH3)2": {"fastest_at_400_°C": "SiH3N(CH3)2 → SiHN(CH3)2 + H2", "log10 of the calculated channels' forward rate per second at 200, 300 and 400 °C": {"ωB97M-V": [-14.8, -9.8, -6.3], "PBE0-D3(BJ)": [-13.4, -8.7, -5.3], "r²SCAN-D4": [-12.9, -8.3, -4.9], "ωB97M(2)": [-15.8, -10.6, -7.0], "CCSD(T)": [-15.0, -10.0, -6.5]}}}}, "simulated_growth": {"about": "Simulated every 25 °C. Growth is the metal's atoms a nm² in the last cycle, and counts from 0.15. It's unlimited, as in chemical vapour deposition, if it's over 30 or if a dose of the precursor by itself still deposits over a quarter as much after 200 to 1,900 s of it, on the shared steps, which lack any traps or routes that this cycle's add. That deposit may then still be changing, by tenfold or more. What one reactant deposits otherwise is named at about that share, and etching is a net loss of the metal. Such rates assume an endless supply of gas. Self-limited growth needn't be saturated, since the cycle may clear the residues that stop a reactant by itself. A window is where growth is self-limited, the metal's share of the deposit is within 9 at.% of the film's, the precursor doesn't go on depositing with its residues, and no foreign solid is named. One is named only if it's favoured at the end of every dose (in unlimited growth, of the precursor's), among the elements and the incomplete set of compounds, nearly all binary, that were calculated. The face also has to hold over one atom a nm² of each of its foreign elements, even if only in whole ligands, so a solid may be favoured within a window too. Of several, the one that gains most for each of its atoms is named, though another may be more stable. Where the cycles swing, and no solid passes that test in all of them, one that passes it in over half of them is named. All four functionals put every checked deposition from a halide, a carbonyl or RuO4 too far uphill, by about half of its enthalpy's mean size, so a lack of growth, or etching, may be false even where they agree.", "doubt": "Any metal from the precursor by itself grows at this compound face's rates, though it would soon cover the face, so such growth may be false. The precursor's carbon has no sink in the model's main runs, so any that stays shuts the face, and limits the growth by assumption. A lack of deposition by the precursor alone, or a window's upper end, is therefore no sign that it's stable. In the other limit, if its carbon can also become graphite with no barrier, which may be too easy, the precursor alone first goes on depositing at 100 °C in rev-vdW-DF2. Only bare C atoms and chains become graphite, so any other fragments can jam the face, and delay that by over 100 K.", "rev-vdW-DF2": {"outcomes": {"50 to 125 °C": "no growth of RuSi, with solid C favoured", "150 to 650 °C": "unlimited growth, off the film's composition, with solid C favoured"}, "°C": [100, 150, 200, 250, 300, 350, 400], "Ru in a cycle": [0.017, 1.1, 96, 1500, 12000, 57000, 130000], "Si in a cycle": [0.025, 1.6, 140, 2200, 18000, 86000, 200000], "Ru from the precursor alone, with no sink for its carbon": [0.74, 19, 260, 2800, 22000, 110000, 130000], "Ru from the precursor alone, if its residues can form solids, and its carbon graphite, with no barrier": [0.74, 19, 260, 2800, 22000, 110000, 130000], "still_changing_in_the_last_cycle": "75 and 125 to 150 °C", "earlier_cycles_that_did_grow_where_the_last_doesn't,_if_ten_or_more": {"100 °C": 20}, "where_the_layer_swings_from_cycle_to_cycle_so_that_the_last_ones'_mean_is_given": "350 °C", "C left in broken ligands by its first dose": [0, 0, 0, 0, 0, 0, 0], "at_125_°C_where_the_cycles_give_no_growth": {"left_on_each_nm2": {"Si*": 14, "CH3NC*": 8.0, "CH2C*": 0.074}, "most_limiting_step": "None was found within a few cycles, but making CH3NCH2* → CH3NCH2(g) ten times faster both ways helps later. Over the last 20 of 200 more cycles the mean growth is 0.17 with that haste, and 0.098 without. No other step was followed so long."}}, "r²SCAN+rVV10": {"outcomes": {"50 °C": "no growth of RuSi", "75 to 150 °C": "no growth of RuSi, with solid C favoured", "175 to 425 °C": "unlimited growth, off the film's composition, with solid C favoured", "450 °C": "unlimited growth, with solid C favoured", "475 to 650 °C": "unlimited growth, off the film's composition, with solid C favoured"}, "°C": [100, 150, 200, 250, 300, 350, 400], "Ru in a cycle": [0.087, 0.051, 16, 340, 4300, 26000, 100000], "Si in a cycle": [0.048, 0.076, 9.9, 150, 1200, 7000, 34000], "Ru from the precursor alone, with no sink for its carbon": [0.13, 5.1, 78, 860, 7100, 43000, 130000], "Ru from the precursor alone, if its residues can form solids, and its carbon graphite, with no barrier": [0.13, 5.1, 78, 860, 7100, 43000, 130000], "still_changing_in_the_last_cycle": "100 and 150 to 175 °C", "earlier_cycles_that_did_grow_where_the_last_doesn't,_if_ten_or_more": {"100 °C": 47, "125 °C": 25}, "C left in broken ligands by its first dose": [0, 0, 0, 0, 0, 0, 0], "at_150_°C_where_the_cycles_give_no_growth": {"left_on_each_nm2": {"Si*": 11, "CH3NC*": 8.1, "SiN(CH3)2*": 1.2}, "most_limiting_step": "None was found within a few cycles, but making CH3NCH2* → CH3NCH2(g) ten times faster both ways helps later. Over the last 20 of 200 more cycles the mean growth is 0.14 with that haste, and 0.09 without. No other step was followed so long."}}, "optB88-vdW": {"outcomes": {"50 to 125 °C": "no growth of RuSi, with solid C favoured", "150 to 650 °C": "unlimited growth, off the film's composition, with solid C favoured"}, "°C": [100, 150, 200, 250, 300, 350, 400], "Ru in a cycle": [0.024, 0.61, 73, 1200, 14000, 76000, 130000], "Si in a cycle": [0.036, 0.92, 110, 1800, 22000, 110000, 200000], "Ru from the precursor alone, with no sink for its carbon": [1.0, 28, 390, 4200, 31000, 130000, 130000], "Ru from the precursor alone, if its residues can form solids, and its carbon graphite, with no barrier": [1.0, 28, 390, 4200, 31000, 130000, 130000], "still_changing_in_the_last_cycle": "75 to 100 and 150 °C", "earlier_cycles_that_did_grow_where_the_last_doesn't,_if_ten_or_more": {"75 °C": 78, "100 °C": 58, "125 °C": 12}, "C left in broken ligands by its first dose": [0, 0, 0, 0, 0, 0, 0], "at_125_°C_where_the_cycles_give_no_growth": {"left_on_each_nm2": {"Si*": 12, "CH3NC*": 8.2}}}, "RPBE": {"outcomes": {"50 °C": "no growth of RuSi", "75 °C": "unlimited growth, off the film's composition", "100 to 650 °C": "unlimited growth, off the film's composition, with solid C favoured"}, "°C": [100, 150, 200, 250, 300, 350, 400], "Ru in a cycle": [3.8, 29, 170, 400, 6.8, 4.6, 15], "Si in a cycle": [0, 0.065, 1.3, 13, 10, 6.8, 22], "Ru from the precursor alone, with no sink for its carbon": [2.3, 29, 170, 610, 1300, 840, 560], "Ru from the precursor alone, if its residues can form solids, and its carbon graphite, with no barrier": [2.3, 29, 170, 610, 1300, 840, 560], "still_changing_in_the_last_cycle": "250 to 350 °C", "C left in broken ligands by its first dose": [0, 0, 0, 0, 0, 0, 0], "at_50_°C_where_the_cycles_give_no_growth": {"left_on_each_nm2": {"SiN(CH3)2*": 4.5, "Ru(CO)2*": 3.5, "CO*": 0.069}, "most_limiting_step": "Ru(CO)* → Ru* + CO*, in the dose and purge of SiH3N(CH3)2. Its barrier on the bare face is 0.70 eV. Made ten times faster both ways, it raises the growth a few cycles later from 0.086 to 0.2, the most of 6 tried that pile up no residue. Over the last 20 of 200 more cycles the mean growth is 0.2 with that haste, and 0.086 without. It makes a bare adatom, which real growth may not need."}}, "rev-vdW-DF2, if every adsorbate crowds every other": {"50 to 75 °C": "no growth of RuSi", "100 °C": "no growth of RuSi, with solid C favoured", "125 to 150 °C": "no growth of RuSi", "175 °C": "no growth of RuSi, with solid C favoured", "200 to 475 °C": "unlimited growth, off the film's composition, with solid C favoured", "500 °C": "unlimited growth, with solid C favoured", "525 to 550 °C": "unlimited growth, off the film's composition, with solid C favoured", "575 to 650 °C": "unlimited growth, off the film's composition"}}, "one_simulated_cycle": {"about": "Cycle 100 of rev-vdW-DF2's simulation at 150 °C, on each nm². Only the largest amounts are given.", "doses": [{"dose": "Ru(CO)5", "gases_given_off_less_taken_up": {"CO(g)": 5.5, "Ru(CO)5(g)": -1.1, "H2(g)": 0.0071, "HCN(g)": 0.0064}, "left_after_its_purge": {"Si*": 13, "CH3NC*": 7.4, "CH2C*": 0.35}, "change_in_solids": {"Ru2Si3(s)": 0.55}}, {"dose": "SiH3N(CH3)2", "gases_given_off_less_taken_up": {"H2(g)": 3.3, "SiH3N(CH3)2(g)": -1.6, "CH3NCH2(g)": 1.6, "HCN(g)": 0.014, "C2H2(g)": 0.0063}, "left_after_its_purge": {"Si*": 14, "CH3NC*": 7.4, "CH2C*": 0.36}, "change_in_solids": {}}]}, "simulated_window_up_to_400_°C": {"rev-vdW-DF2": "none", "r²SCAN+rVV10": "none", "optB88-vdW": "none", "RPBE": "none", "agreement": "No functional has one.", "rev-vdW-DF2, if every adsorbate crowds every other": "none"}}